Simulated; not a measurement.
{"formula": "PdSe", "space_group": "P4_2/mbc", "property": "an insulator's quasiparticle gap, with spin–orbit coupling", "method": {"name": "G₀W₀ with spin–orbit coupling, starting from the crystal as relaxed in r²SCAN", "program": "dft", "run_in": "G₀W₀ with spin–orbit coupling", "as_run": ["G₀W₀ from r²SCAN, by the DFT code, on the structure that r²SCAN relaxed in the DFT code, with the screening's full dependence on frequency and without phonons. Each band edge is then moved as spin–orbit coupling moves it in r²SCAN."], "by_quantity": ["band gap, least direct gap: G₀W₀ from r²SCAN, plus r²SCAN's shift by spin–orbit coupling"], "in_general": "One step of many-body perturbation theory corrects the band edges, usually r²SCAN's. With elements beyond Ni, each then moves as spin–orbit coupling moves it in r²SCAN. Excitons and phonons are left out. On 23 heavy-atom crystals it missed measured gaps by 0.2 eV on average and 0.9 at worst, mostly too wide. Beyond those, CsF's was 0.8 too narrow. Copper's filled d levels make gaps about 1 eV too narrow, probably partly because our basis is incomplete. The DFT code calculates the quasiparticle levels, and r²SCAN's with and without the coupling. Our own scripts extrapolate the first in plane waves and k-points, interpolate them onto the crystal's denser bands, and add the coupling's effect.", "caveats": ["No parameter was fitted to measurement, but r²SCAN is G₀W₀'s usual start here because it came nearest to measured gaps in tests, which may have included this crystal."]}, "notes": ["G₀W₀ from r²SCAN, by the DFT code, on the structure that r²SCAN relaxed in the DFT code, with the screening's full dependence on frequency and without phonons. Each band edge is then moved as spin–orbit coupling moves it in r²SCAN."], "caution": "Some of these results are doubtful; see the notes after them.", "structure": {"cell": {"a": 11.688, "c": 7.057}, "sites": [["Pd", "8g", 0.1128, 0.6128, 0.25], ["Pd", "8h", 0.0448, 0.1303, 0], ["Pd", "8h", 0.2314, 0.3578, 0], ["Se", "8g", 0.4036, 0.9036, 0.25], ["Se", "16i", 0.1103, 0.823, 0.2245]], "relaxed_in": "r²SCAN", "starting_structure": "a measured one from the Crystallography Open Database"}, "values": {"band_gap_by_G₀W₀_plus_r²SCAN's_shift_by_spin–orbit_coupling_in_eV": 0.67, "least_direct_gap_by_G₀W₀_plus_r²SCAN's_shift_by_spin–orbit_coupling_in_eV": 0.79, "excess_of_the_least_direct_gap_over_the_band_gap_by_G₀W₀_plus_r²SCAN's_shift_by_spin–orbit_coupling_in_eV": 0.12}, "notes_on_the_results": {"notes": ["Band gap in G₀W₀, with spin–orbit coupling: 0.67 eV, indirect, from Γ to a point near k = (0.44, 0, 0.5). The least direct gap is 0.79 eV, at a point near k = (0.42, 0, 0.5). Here k is in the reciprocal axes of the conventional cell. Without the coupling the band gap is 0.70 eV. The steps and the error that follow are of that gap.", "In r²SCAN, G₀W₀'s two edge states lie 0.35 eV apart. With bare exact exchange in place of r²SCAN's exchange and correlation they would lie 5.6 eV apart, so screening takes back 4.9 eV. The quasiparticles' weights Z are 0.72 at the top and 0.73 at the bottom.", "Convergence: 8 k-points, with the screening and the empty bands cut off at 100 eV, give an unconverged 0.65 eV. Extrapolating the mesh, from 2 and 8 points, changes that by 0.00 eV. Extrapolating the basis, by runs with harder PAW files and cutoffs of up to 260 eV on a coarser mesh, and by a remainder that is fitted to higher cutoffs in small cells, changes it by +0.05 eV. An edge lies between the mesh's points, where the correction is interpolated. The numerical error is about ±0.05 eV, mostly from the basis."], "on_the_method": {"caveats": ["An edge lies between the mesh's points, where the correction is interpolated. The numerical error is about ±0.05 eV, mostly from the basis."], "uncertainty_of_the_calculation": {"band gap": "0.05 eV"}}}, "run_times": {"this_calculation": ["G₀W₀@r²SCAN quasiparticle energies with their ground state, 3 runs (48 atoms, 2 k-points): from 70 s (2,597 bands, 100 eV screening cutoff) to 92 s (2,763 bands, 105 eV screening cutoff) on 16 vCPUs (AMD EPYC), summing to 3.9 min.", "G₀W₀@r²SCAN quasiparticle energies with their ground state, 3 runs (48 atoms): from 3.2 min (2 k-points, 5,047 bands, 165 eV screening cutoff) to 17 min (2 k-points, 9,585 bands, 260 eV screening cutoff) on 60 vCPUs (AMD EPYC), summing to 24 min.", "r²SCAN+SOC single point with band energies (48 atoms, 16 k-points, with a search for the band edges over many further k-points): 7 s on one H100 GPU.", "r²SCAN single point with band energies (48 atoms, 24 k-points, bands at 3 k-points): 73 s on 4 vCPUs (Intel Xeon 6975P-C).", "Together these used 25 vCPU-hours and 7 s of an H100."]}}